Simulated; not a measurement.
{"formula": "CeHf3N4", "space_group": "R-3m", "property": "orbital make-up of the electronic states", "method": {"name": "r²SCAN, with Löwdin's projections of the states", "program": "our DFT code", "known_error": "In our tests on 61 crystals, our DFT code and VASP agreed within 0.05 eV on a centre and 1 point on a share nine times in ten, but another choice of orbitals often changes a share by 10 to 60% of itself, and typically moves a centre by 0.1 eV, or by 0.3 for an early metal's d and 0.7 for a metal's p."}, "notes": ["Our DFT code projects the states on free atoms' orbitals, made orthogonal by Löwdin's method, and our own script averages over energy, so counts and shares are approximate.", "A shell's centre is the mean energy of the middle 80% of its filled states, over all its element's atoms, and its marks are the means around their 10% and 90% points. Its count includes its share of the bonds, so a formally empty shell has one too.", "What a shell has below the lowest energy that is counted, as in the 2s bands of N, O and F, is left out, so its count can be short.", "Energies are from the Fermi level, and states are counted down to −12 eV. A shell may have gaps between its marks, so its centre is a mean and needn't be a level. Weight in a distant band can pull a mark far out, and the centre too.", "Densities of states are of both spins, and are converged to about 5%, except beside narrow peaks and in dips. Those at the Fermi level are averaged over about 0.1 eV, so beside a steep edge they take in its tail.", "The rest of the states lies in shells that aren't named, such as most elements' outer s, or in no orbital, as between the atoms. Most metals' empty p shells aren't projected on, so their neighbours' counts and shares take in part of that weight.", "The d shell of Ce is wide enough to take in part of the neighbours' states, so its weight in the filled states and at the Fermi level can be too high.", "These states are calculated without spin–orbit coupling, which would split Ce 4f and Hf 5d.", "The remaining notes are on the crystal's structure and ground state.", "r²SCAN leaves the 4f electron of trivalent Ce at the Fermi level, which can make an insulator a metal. A partly filled 4f shell has several states in r²SCAN, and a calculation can end in one that is up to 0.1 eV per atom above the lowest."], "values": {"filled_shells": {"Ce 5d": {"electrons_per_atom": 2.0, "centre_eV": -3.03, "lower_mark_eV": -5.8, "upper_mark_eV": -0.4}, "Ce 4f": {"electrons_per_atom": 1.1, "centre_eV": -1.06, "lower_mark_eV": -4.2, "upper_mark_eV": -0.1}, "Hf 5d": {"electrons_per_atom": 2.3, "centre_eV": -4.73, "lower_mark_eV": -7.2, "upper_mark_eV": -0.7}, "N 2p": {"electrons_per_atom": 4.1, "centre_eV": -5.14, "lower_mark_eV": -7.0, "upper_mark_eV": -3.6}}, "states_at_the_fermi_level_per_eV_per_atom": 0.39, "mean_states_per_eV_per_atom_in_ranges_from_the_fermi_level": {"−1.5 to 0 eV": 0.27, "−0.3 to 0 eV": 0.38, "0 to 0.3 eV": 0.55, "0 to 1.5 eV": 1.27}, "shares_at_the_fermi_level_percent": {"Ce 4f": 40, "Hf 5d": 32, "Ce 5d": 15, "N 2p": 9, "the rest": 4}, "states_at_the_fermi_level_per_eV_per_atom_of_its_element": {"Ce 5d": 0.46, "Ce 4f": 1.24, "Hf 5d": 0.33, "N 2p": 0.068}}, "structure": {"cell": {"a": 3.238, "c": 33.1}, "sites": [["Ce", "3a", 0, 0, 0], ["Hf", "3b", 0, 0, 0.5], ["Hf", "6c", 0, 0, 0.2467], ["N", "6c", 0, 0, 0.1278], ["N", "6c", 0, 0, 0.3857]], "relaxed_in": "r²SCAN", "starting_structure": "a calculated one, made by putting other elements into a structure from the Materials Project or the Crystallography Open Database and relaxing it with the learned potential PET-OMat"}, "ground_state": {"method": "r²SCAN", "program": "our DFT code", "energy_above_hull_meV_per_atom": 2, "magnetic_order": "none"}, "notes_on_the_results": {"notes": ["Within 1.5 eV of the Fermi level the density of states, per eV and atom and averaged over about 0.1 eV, is highest (2.85) at +0.90 eV. It stays above half of that from +0.48 to +1.03 eV. Within 1.5 eV of the Fermi level it is lowest (0.14) at the lower end of that range."]}, "run_times": {"this_property": ["Our DFT code, r²SCAN single point with density of states (8 atoms, 13×13×13 k-mesh, 23×23×23 k-mesh for the density of states): 69 s on 16 vCPUs (Intel Xeon)."]}}